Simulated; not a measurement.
{"formula": "Bi5Os2O12", "space_group": "C2/m", "property": "refractive index and optical absorption", "method": {"name": "r²SCAN by independent particles, moved to HSE06's gap, without excitons, local fields, phonons or spin–orbit coupling", "program": "dft", "known_error": "In our test on PbTe, whose gap spin–orbit coupling nearly closes, this method falsely made it a solar cell of 28% efficiency."}, "notes": ["Spin–orbit coupling, which is left out, may change the gap and this spectrum.", "The onsets share the error of HSE06's gap. In our one test on a magnet of a 4d or 5d metal HSE06's gap was about 2 eV wider than the measured one, and in 44 magnetic insulators of 3d metals it missed by 0.7 eV on average.", "The remaining notes are on the crystal's structure and ground state.", "The ground state's band edges weren't searched for again with spin–orbit coupling, so its gap with that may be too wide. The ground state's two gaps alone don't show whether spin–orbit coupling has inverted the bands.", "The magnetic orders were compared without spin–orbit coupling, which is strong on Os, and can change which is lowest.", "r²SCAN can choose the wrong magnetic order, or give one to a crystal that really has none."], "caution": "Some of these results are doubtful; see the notes after them.", "structure": {"cell": {"a": 13.167, "b": 5.716, "c": 7.9, "beta": 110.24}, "sites": [["Bi", "2a", 0, 0, 0], ["Bi", "4i", 0.3017, 0, 0.1543], ["Bi", "4i", 0.3063, 0, 0.6803], ["Os", "4h", 0, 0.2202, 0.5], ["O", "4i", 0.0097, 0, 0.3106], ["O", "4i", 0.4981, 0, 0.657], ["O", "8j", 0.1532, 0.2484, 0.0921], ["O", "8j", 0.1595, 0.2427, 0.6117]], "relaxed_in": "r²SCAN", "starting_structure": "a calculated one from the Alexandria database"}, "values": {"refractive_index_at_long_wavelengths": 2.88, "electronic_permittivity": 8.29, "refractive_index_at_589_nm": 2.29, "refractive_index_at_589_nm_by_polarisation": {"at 20° from b": 1.95, "at 33° from a": 2.18, "at 49° from c": 2.78}, "birefringence_at_long_wavelengths": 0.59, "birefringence_at_589_nm": 0.827, "abbe_number": null, "onset_of_direct_absorption_at_1_per_μm_eV": 1.02, "onset_above_band_gap_eV": 0.15, "onset_of_direct_absorption_at_10_per_μm_eV": 1.42, "direct_absorption_at_589_nm_per_μm": 14, "efficiency_of_an_ideal_solar_cell_0.5_μm_thick_by_direct_absorption_percent": 24.9}, "ground_state": {"method": "r²SCAN", "program": "dft", "energy_above_hull_meV_per_atom": 50, "magnetic_order": "antiferromagnetic"}, "notes_on_the_results": {"notes": ["Spin–orbit coupling takes much of r²SCAN's gap, so this spectrum, which lacks it, may be far from the real one.", "Every transition is moved up by 0.75 eV, which makes the least direct gap 1.02 eV, as in HSE06. The band gap in HSE06 is 0.87 eV, and without phonons nothing is absorbed between the two.", "The transition across r²SCAN's least direct gap is weak: its Kane energy 2|p|²/m is 0.03 eV, as a mean over polarisations. No transition at that point up to 3.0 eV higher has a mean Kane energy of 1 eV.", "The polarisations' onsets lie close together: their spread, from where one reaches 1 per μm to where all do, is 0.04 eV.", "Up to 8 eV, the mean ε₂, smoothed by 0.1 eV, has a peak of 6.2 at 1.6 eV.", "Light of 589 nm lies above the direct gap, so the index there is the real part of a complex one, which we haven't tested and which can change fast with the wavelength. The mean index rises by 0.0218 from 656 to 486 nm, for an Abbe number of 58.9, which doesn't count, since the crystal absorbs at or near those wavelengths.", "Sunlight (AM1.5G) offers 52.1 mA/cm² above the band gap of 0.87 eV, of which a film 500 nm thick on a mirror, with no reflection at its front, absorbs 46.5 by direct transitions. With only the radiative loss of a perfect absorber with that gap, a film's efficiency would be 24.9%. That is as uncertain as the absorption near the edge.", "The shift exceeds the gap that it corrects, so the strength of the absorption near the edge is uncertain. Where that absorption is strong, the index is uncertain too, even at long wavelengths. In a magnet one shift for all transitions is crude, and those within an ion's own shell, which colour many such crystals, are missing. With Bi, spin–orbit coupling could lower the edge by anything from almost nothing to about 1.2 eV, and no value from this spectrum is corrected for that. If p, d or f levels of Bi and Os form a band edge, spin–orbit coupling mixes them, which can brighten a weak or forbidden transition, though not one that parity forbids.", "HSE06 can hold up moments and open a false gap in a compound of a 4d or 5d metal that is really a metal, as many ruthenates and molybdates are.", "The remaining notes are on the crystal's structure and ground state.", "Without a U, the gap in r²SCAN of a compound with moments on an open d shell can be several times too narrow."]}, "run_times": {"this_property": ["HSE06 single point with band energies, 2 runs (38 atoms, 18 k-points, bands at 9 k-points, spin-polarised): 2.3 to 5.3 min each on 32 vCPUs (Intel Xeon).", "PBEsol+U single point, 4 runs (38 atoms, 6 k-points, spin-polarised): 17 s to 1.7 min each on 4 vCPUs (Intel Xeon), summing to 3.9 min.", "PBEsol+U search for the lowest filling of the orbitals (38 atoms, 6 k-points, spin-polarised, light settings): 16 min on 4 vCPUs (Intel Xeon).", "r²SCAN single point with independent-particle optics (38 atoms, 90 k-points, 316 bands, k·p interpolation between the k-points, spin-polarised): 5.4 min on 16 vCPUs (Intel Xeon).", "r²SCAN single point with independent-particle optics (38 atoms, 90 k-points, 1 k-point for the optics, 64 empty bands, spin-polarised): 2.6 min on 16 vCPUs (Intel Xeon).", "Together these used 7.5 vCPU-hours."]}}